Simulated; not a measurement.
{"formula": "Mg2Ge3O8", "space_group": "C2/m", "property": "point defect", "of": {"defect": "Al on Ge's site", "site": ["Ge", "2a", 0, 0, 0]}, "method": {"name": "r²SCAN supercell at one k-point, searched from several starting structures in PBEsol, relaxed in VASP, given its energies by single points in our DFT code, corrected for its size, and set against HSE06's band edges", "program": "VASP 6.6.1 for the supercells' structures, with our DFT code for their energies, our DFT code for the band edges and the permittivity, and pydefect 0.10.1 for the correction", "known_error": "Twenty-four acceptors' levels were 0.26 eV from measured ones on average, and mostly too deep, and localised holes were up to 0.8 eV too deep; formation energies were 0.5 eV off for Schottky and Frenkel pairs, nearly all in halides, and a like calculation of neutral oxygen vacancies was 0.8 eV off. All those tests but the oxygen vacancies' had VASP's energies for the supercells, and not our DFT code's. The cells weren't relaxed again in our DFT code, which would usually change the energies only slightly. A capture's relaxation and emission peak are more sensitive to that."}, "notes": ["The remaining notes are on the crystal's structure and ground state.", "The gap in r²SCAN is typically 20 to 30% too narrow, by our tests."], "caution": "Some of these results are doubtful; see the notes after them.", "values": {"host_band_gap_eV": 5.32, "stable_charges": [0, -1], "further_charges_may_be_stable": true, "transition_levels": [{"charges": "0/-1", "above_valence_band_eV": 1.54, "below_conduction_band_eV": 3.78, "kind": "hole localised at the defect"}], "formation_energy_with_fermi_level_at_valence_band_top_eV": {"+1": 2.56, "0": 1.71, "-1": 3.24}, "formation_energy_with_fermi_level_in_mid_gap_eV": 0.58, "growth_for_these_energies": {"favours_the_defect": "most", "chemical_potentials_from_elements_at_0_K_eV": {"Al": -6.67, "Ge": -3.25}, "in_equilibrium_with": ["the phases into which the crystal would decompose, in its place", "O₂ gas at 1000 K and 1 bar", "solid GeO₂ from the Materials Project", "solid Al₂GeO₅ (structure by analogy)"]}, "unpaired_electrons": {"0": 1, "-1": 0}, "capture_of_a_carrier": {"charge_before": 0, "captures": "electron", "zero_phonon_line_eV": 3.78, "relaxation_energy_eV": 1.49, "mean_phonon_energy_meV": 66, "huang_rhys_factor": 22.5, "classical_barrier_to_nonradiative_capture_eV": 0.88, "emission_peak_if_radiative_eV": 2.29, "emission_width_at_300_K_eV": 0.8}}, "structure": {"cell": {"a": 9.912, "b": 5.691, "c": 4.882, "beta": 102.67}, "sites": [["Mg", "4i", 0.2874, 0, 0.8953], ["Ge", "2a", 0, 0, 0], ["Ge", "4h", 0, 0.2603, 0.5], ["O", "4i", 0.0999, 0, 0.3728], ["O", "4i", 0.3946, 0, 0.5992], ["O", "8j", 0.1135, 0.2262, 0.8697]], "relaxed_in": "r²SCAN", "starting_structure": "a calculated one from the Alexandria database"}, "ground_state": {"method": "r²SCAN", "program": "our DFT code", "energy_above_hull_meV_per_atom": 37, "magnetic_order": "none"}, "notes_on_the_results": {"notes": ["Charges from +1 to −1 were calculated, in a supercell of 78 atoms whose images lie 9.8 Å apart. There, at one mean-value k-point, away from Γ, VASP relaxed ten defect structures with PBEsol, and then, with r²SCAN, the best at each charge that the defect held. A relaxation stops, often at its first step in the second functional, once it is predicted to gain under 4 meV more in the first or 8 meV in the second, and that gain is counted. One that runs out of steps may have up to 50 meV left. The size correction (after Kumagai and Oba) uses a static permittivity of 7.5 to 10.8 by axis. Of two sites it is on the one that is lowest at a charge of −1, by 0.10 eV in PBEsol. Its other charges were started only there, and on another site its levels may differ.", "Aligned by the mean electrostatic potential, HSE06's valence-band top lies 0.87 eV below r²SCAN's, and its conduction-band bottom 0.32 eV above r²SCAN's, whose gap is 4.13 eV with the supercell's settings. Unless it is said below, a deep level stays put while those edges move, so its depth changes by that edge's shift.", "The formation energies and levels are from single points in our DFT code with r²SCAN, at the same k-point, on the structures that VASP relaxed: the perfect cell's and the defect's at charges of +1, 0 and −1, and also as the trapped hole distorts it. The elements' energies are our DFT code's too, as the chemical potentials are. The structures, the spins, the orbitals that decide which states count and the relaxation that follows a capture are VASP's. So are r²SCAN's own gap and band edges above, and the energy by which the perfect crystal traps a carrier, which therefore compares only roughly with the energies here.", "At the level (0/−1) the hole is localised on a pair of O that were 2.58 Å apart. Its energy is taken from the orbital that it empties, in the distorted cell with that orbital filled, since r²SCAN would spread it out, and moves with the valence-band top from r²SCAN to HSE06. It isn't known whether the defect can turn positive, since no starting structure put a second hole into the first one's distortion.", "At a charge of −1, it has 6 O at 1.87 to 1.91 Å, where Ge had 6 O at 1.87 to 1.91 Å. At a charge of 0 the defect has the localised hole. It is shared by two O, which close from 2.58 to 2.33 Å and hold 46% and 41% of its orbital.", "These energies put the crystal 37 meV per atom above its competing phases of other formulas, so it is taken as level with them, which narrows the chemical potentials' range or fixes them.", "At a charge of 0 the defect can capture an electron from the conduction-band bottom, which frees 3.78 eV. The atoms then move, by 2.1 amu^½ Å in mass-weighted distance, and give 1.49 eV to phonons, so the emission peaks at 2.29 eV. Of that relaxation, 0.42 eV is the correction for the cell's size, mostly for the ions' polarisation beyond it. The motion and its forces are only those within the cell. By the forces that set off that motion, the phonons' mean energy is 66 meV, and so the Huang–Rhys factor is 23. That makes the band 0.74 eV wide at half its height in the cold, and 0.80 eV at 300 K. The two states' parabolas cross 0.88 eV up, which is the classical barrier to capture without light. Any error in HSE06's gap passes into these energies. Stiff modes rule the phonons' mean energy, so the Huang–Rhys factor is a lower bound. In our tests in GaN, this method's emission peaks were 0.15 to 0.9 eV too low.", "By this method a hole also traps itself in the perfect crystal, by 0.92 eV, so no more than the rest of its depth binds it to the defect.", "O₂ is taken as no richer than at 1000 K and 1 bar, and all else is at 0 K. With the Fermi level less than 2.07 eV below the conduction-band bottom its energy is below zero, so it would form until it had pushed the Fermi level back.", "Only the nearest neighbours are listed, so longer bonds may be left out. HSE06 often makes so wide a gap too narrow, by a few tenths of an eV or, in the widest, by over 2 eV, so levels may lie further from one edge or both than is given, and one just inside the true gap may be missed. The edges' error also passes into the formation energies of charged states, and of those with a shallow or localised carrier."]}, "run_times": {"this_property": ["Our DFT code, r²SCAN single point, 6 runs: from 5 s (13 atoms, 64 k-points) to 2.1 min (78 atoms, 1 k-point, spin-polarised) on 4 vCPUs, summing to 3.9 min.", "Our DFT code, HSE06 single point with band energies (13 atoms, 48 k-points, bands at 1 k-point): 29 s on 16 vCPUs (AMD EPYC).", "Our DFT code, r²SCAN single point with band energies, 2 runs (13 atoms, 150 k-points): 8 s (bands at 4 k-points) and 15 s (bands at 16 k-points) on 4 vCPUs (Intel Xeon).", "Our DFT code, r²SCAN DFPT Γ-point phonons, permittivity and Born charges with their ground state (13 atoms, 64 k-points, further k-points of its own for the field's response): 82 s on 4 vCPUs (Intel Xeon Platinum 8259CL).", "pydefect, finite-size charge corrections, 18 runs: 2 to 3 s each on 4 vCPUs (AMD EPYC), summing to 42 s.", "Its runs, timed or not, include those on the perfect crystal, and any on an element, but not those behind its hull of competing phases."]}}